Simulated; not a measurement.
{"formula": "NiCuAuZn", "space_group": "F-43m", "property": "relaxed structure and formation energy", "method": {"name": "r²SCAN", "program": "our DFT code", "known_error": "On alloys and other crystals with few anions or none in our tests, it missed measured formation enthalpies by 0.05 eV per atom and volumes by 1.5% on average. Its competing phases and elements may have used any of our builds. Put on one zero, their energies agreed within 0.13 meV per atom in nine of ten, but about one magnetic run in fifty ended in another state."}, "notes": ["A learned potential took the relaxation's first steps, and DFT finished it. No distortion of lower symmetry was looked for, except any that an order of spins or orbitals brings, so the crystal may be unstable against one.", "The values with spin–orbit coupling rest on a further run, with no atom moved. All the others leave it out. In our tests on six compounds, our DFT code and VASP differed by 0.01 eV per atom on average in the coupling's effect on the formation energy.", "The hull is built from a list of measured and predicted phases of these elements, in the same method. Most of those were relaxed by a learned potential and then loosely by DFT, which in a few left the potential's cell as it was.", "In our tests the cohesive energies of 22 transition metals missed by 0.4 eV per atom on average, and a compound carries its elements' errors in proportion.", "The states at the Fermi level are averaged over about 0.1 eV.", "Our list of phases has no other structure of this formula, so none was compared."], "values": {"formation_energy_eV_per_atom": -0.07, "energy_above_hull_meV_per_atom": 85, "cohesive_energy_eV_per_atom": 3.43, "band_gap_eV": 0.0, "states_at_fermi_level_per_eV_per_atom": 0.41, "unenhanced_sommerfeld_coefficient_mJ_per_K2_per_mol_of_atoms": 0.97, "density_g_per_cm3": 12.1, "volume_Å3_per_atom": 13.2, "magnetic_order": "none", "formation_energy_with_spin_orbit_eV_per_atom": -0.084, "band_gap_with_spin_orbit_eV": 0.0, "states_at_fermi_level_with_spin_orbit_per_eV_per_atom": 0.41, "dimensions_of_bonding": 3, "is_polar": false, "nearest_neighbours_Å": {"Cu–Au": 2.58, "Ni–Zn": 2.58}, "neighbours": {"Ni": "4 Zn at 2.58 Å, 4 Au at 2.58 Å and 6 Cu at 2.98 Å", "Cu": "4 Au at 2.58 Å, 4 Zn at 2.58 Å and 6 Ni at 2.98 Å", "Au": "4 Cu at 2.58 Å, 4 Ni at 2.58 Å and 6 Zn at 2.98 Å", "Zn": "4 Ni at 2.58 Å, 4 Cu at 2.58 Å and 6 Au at 2.98 Å"}, "lowest_mixture_of_other_formulas": [{"formula": "CuAu", "space_group": "P4/mmm", "share_of_atoms": 0.5, "formation_energy_eV_per_atom": -0.055, "structure_is_from": "the Materials Project"}, {"formula": "NiZn", "space_group": "P4/mmm", "share_of_atoms": 0.5, "formation_energy_eV_per_atom": -0.254, "structure_is_from": "the Materials Project"}], "energy_above_that_mixture_meV_per_atom": 85}, "structure": {"cell": {"a": 5.955}, "sites": [["Ni", "4a", 0, 0, 0], ["Cu", "4b", 0.5, 0.5, 0.5], ["Au", "4c", 0.25, 0.25, 0.25], ["Zn", "4d", 0.75, 0.75, 0.75]], "relaxed_in": "r²SCAN", "before_relaxation": {"source": "a calculated one from the Open Quantum Materials Database", "space_group": "F-43m", "cell": {"a": 6.023}, "sites": [["Ni", "4a", 0, 0, 0], ["Cu", "4b", 0.5, 0.5, 0.5], ["Au", "4c", 0.25, 0.25, 0.25], ["Zn", "4d", 0.75, 0.75, 0.75]]}}, "notes_on_the_results": {"notes": ["The formation energy is relative to ferromagnetic fcc Ni, fcc Cu, fcc Au and hcp Zn.", "No lower state came from starting with parallel or opposed spins."]}, "run_times": {"relaxation_and_ground_state": ["The learned potential PET-OMat, first guess at the structure, which DFT may not use (4 atoms): 6 s on 4 vCPUs (AMD EPYC).", "Our DFT code, r²SCAN single point, 8 runs: from 6 s (4 atoms, 9×9×9 k-mesh, light settings) to 31 s (8 atoms, 432 k-points, spin-polarised, light settings) on 4 vCPUs (Intel Xeon), summing to 1.9 min.", "Our DFT code, r²SCAN relaxation, 2 runs (4 atoms, 5 steps): 14 s (9×9×9 k-mesh) and 30 s (16×16×16 k-mesh) on 4 vCPUs (Intel Xeon).", "Our DFT code, r²SCAN single point with band energies (4 atoms, 1,024 k-points, bands at 145 k-points): 13 s on 4 vCPUs (Intel Xeon).", "Our DFT code, r²SCAN single point with density of states (4 atoms, 14×14×14 k-mesh): 18 s on 4 vCPUs (Intel Xeon).", "Our DFT code, r²SCAN+SOC single point with density of states (4 atoms, 14×14×14 k-mesh): 19 s on 16 vCPUs (Intel Xeon).", "Together these used 18 vCPU-minutes."]}}